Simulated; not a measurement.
{"material": "amorphous SiO₂/largely crystalline HfO₂ with an oxide layer of 50% Ba and 50% La", "family": "dipole layers between amorphous silica and largely crystalline hafnia", "design": {"dopant": "Ba", "codopant": "La", "share": 50}, "added_cations_1e14_per_cm2": {"Ba": 3.63, "La": 3.63}, "method": "Learned potentials made this structure. NEP89 quenched the two films, and PET-MAD relaxed them, and then, with every mass set to 25 u, melted the middle of the stack at 5000 K, held it at 3200 K for 4.5 ps, cooled it to 1400 K in 9 ps and then to 100 K, and relaxed it. r²SCAN at 500 eV (PAW, Γ point, dipole correction) then relaxed it for up to 12 steps, towards 0.12 eV/Å. Atoms tagged 0 stayed where the potentials put them, and those tagged 2 moved as one body. The undoped stacks' and crystalline oxides' values were calculated beforehand in the DFT code, with the same PAW files. A threshold shift is the vacuum step of a blank, which is the same stack with a layer of HfO₂, less this stack's.", "check_against_measurements": "This method missed its check: for six elements, differences between mean shifts were 0.32 V off, where 0.25 was allowed and predicting no change gives 0.44. That supports a large change's direction, and not its size. The other quantities are unchecked. No measured shift was compared for Ba.", "limits": "There is no silicon channel, gate metal or fixed charge, and the layer was put at the interface by hand. The potentials have no explicit long-range electrostatics. PET-MAD's energies favour large dipoles more than r²SCAN's do, so it probably exaggerates differences between layers. The slab's free faces can set its gap. The melt's height is fixed by an assumed volume for each oxide, which the added thickness mostly repeats.", "note": "This is one small glass. Its step scatters from glass to glass by 0.6 to 1.2 V, depending on the layer, so only the mean of many is a prediction. A state's shares are as the DFT code divides it among the atoms, and another division would give other shares.", "zero_of_the_shifts": "The blank only adds HfO₂ to HfO₂, which should shift nothing, yet its vacuum step lies 0.26 ± 0.05 V from that of the stack with no layer, for an unknown cause. So the zero of these shifts is unsure by about that much, and those from the blank were mostly more negative than the measured ones.", "threshold_shift_of_all_cells_V": {"mean": -1.017, "standard_error": 0.071, "cells": 128, "mean_from_the_stack_with_no_layer": -0.752}, "r2SCAN": {"vacuum_step_hafnia_less_silica_eV": -1.587, "slab_gap_eV": 4.077, "highest_filled_state_shares": {"O": 0.94, "Si": 0.02, "Hf": 0.0, "La": 0.02, "Ba": 0.01}, "lowest_empty_state_shares": {"O": 0.39, "Si": 0.0, "Hf": 0.61, "La": 0.0, "Ba": 0.0}, "threshold_shift_V": -0.271, "largest_force_left_eV_per_angstrom": 5.281, "dopants": {"Ba": {"effective_coordination_number": 6.35, "oxygen_bond_angstrom": 2.724, "share_of_its_oxygens_on_Si": 0.62, "share_of_its_oxygens_on_Hf": 0.46}, "La": {"effective_coordination_number": 5.19, "oxygen_bond_angstrom": 2.409, "share_of_its_oxygens_on_Si": 0.5, "share_of_its_oxygens_on_Hf": 0.5}}, "Si_O_Si_bridges": 41, "oxygens_on_one_Si": 14, "O_O_bonds": 0}, "structure_from_the_learned_potentials": {"cell_angstrom": [10.5, 10.5, 30.0], "elements": "O O Si O Si O O O O O Si Si O O O O O O O Si O O Si O O O O O Si O O O O Si O Si O Si O O Si O O O Si O O O Si O Si Si Si Si Si O O O O O O O O O Si Si Si Si O Si O Si Hf O O O Hf Hf O O O O O O Hf Hf O O O O O O O O O O O O O O O Hf Hf O O Hf Hf O O Hf Hf O O O Hf O O Hf Hf Hf O Hf O O O O O Hf O O Hf Hf O Hf O O O O Hf Hf O O Hf Hf O O O O La Ba Ba La O O Ba La O La O O Ba O", "tags": "000100110111100000111011001101010000010101100100101111111100111110000000112212212121222121111221222222112111122221221122112121122211211112121112111111111111111111", "positions_angstrom": [[3.497, 2.172, 6.421], [4.709, 10.22, 8.748], [0.591, 2.062, 8.783], [7.448, 2.561, 9.379], [2.102, 1.363, 6.431], [1.678, 7.81, 5.324], [0.721, 1.951, 10.389], [5.855, 3.553, 11.133], [9.574, 1.588, 8.44], [8.661, 0.507, 10.658], [6.894, 3.962, 9.887], [8.495, 5.805, 11.775], [8.078, 4.703, 10.668], [1.025, 2.388, 5.766], [9.637, 4.157, 6.514], [4.038, 8.484, 5.976], [7.383, 0.137, 8.39], [5.687, 0.768, 6.581], [4.56, 9.08, 14.415], [3.383, 7.968, 14.648], [9.601, 6.685, 10.853], [10.448, 8.305, 9.056], [4.506, 1.028, 9.699], [8.968, 5.29, 13.175], [1.365, 6.654, 7.704], [8.922, 6.267, 8.135], [7.786, 8.094, 9.693], [2.4, 7.907, 9.987], [2.509, 8.99, 6.082], [7.082, 9.402, 11.973], [2.26, 10.498, 5.556], [3.12, 1.29, 10.398], [4.19, 7.248, 8.352], [8.236, 1.189, 9.258], [9.948, 6.637, 5.789], [6.011, 10.142, 7.723], [7.526, 5.428, 6.095], [3.958, 7.242, 9.947], [5.747, 3.474, 6.496], [8.614, 0.438, 16.729], [4.978, 2.168, 7.036], [3.398, 4.409, 14.999], [7.199, 6.857, 11.911], [4.911, 2.234, 8.679], [9.001, 5.64, 6.643], [5.208, 8.114, 10.601], [5.216, 6.1, 6.456], [1.629, 1.094, 7.98], [1.935, 1.671, 11.482], [0.963, 3.523, 8.143], [4.625, 5.39, 15.329], [9.181, 7.302, 9.371], [5.865, 2.102, 12.011], [6.84, 4.126, 17.19], [6.776, 8.142, 10.98], [3.919, 5.815, 10.598], [2.907, 7.054, 13.409], [4.786, 2.263, 13.153], [6.573, 4.87, 8.549], [2.074, 9.091, 7.634], [9.197, 10.333, 13.261], [5.604, 0.955, 10.883], [1.824, 0.41, 12.496], [7.325, 1.601, 12.604], [8.123, 0.194, 12.16], [6.244, 4.941, 6.942], [4.938, 7.596, 6.984], [1.471, 7.997, 8.629], [6.199, 8.6, 7.256], [1.042, 6.544, 6.105], [1.518, 5.007, 5.821], [0.704, 3.779, 6.541], [9.98, 9.238, 20.516], [2.828, 0.043, 18.911], [6.336, 6.563, 22.861], [9.836, 4.04, 22.671], [6.31, 3.872, 20.586], [8.086, 5.447, 23.153], [8.082, 9.326, 24.607], [10.242, 10.192, 18.784], [6.336, 4.038, 22.67], [9.801, 5.006, 18.975], [2.836, 6.562, 22.863], [0.27, 4.528, 15.69], [4.585, 5.448, 23.153], [1.084, 0.2, 23.139], [8.089, 6.888, 24.673], [4.559, 5.093, 20.991], [9.835, 1.319, 22.853], [5.549, 5.633, 14.065], [8.078, 4.465, 16.243], [8.177, 10.189, 20.837], [8.042, 5.161, 21.009], [4.583, 9.327, 24.611], [4.586, 6.887, 24.676], [9.869, 2.269, 18.832], [6.333, 9.29, 22.658], [4.584, 4.074, 24.622], [9.836, 6.565, 22.851], [4.583, 1.632, 24.668], [9.836, 9.293, 22.656], [6.336, 8.037, 24.244], [9.666, 6.126, 16.164], [4.036, 1.636, 16.644], [2.836, 9.288, 22.657], [8.131, 6.396, 19.175], [9.671, 3.67, 20.489], [1.117, 5.233, 21.021], [7.88, 2.613, 20.377], [1.084, 5.448, 23.152], [9.836, 8.035, 24.238], [1.086, 4.074, 24.624], [1.085, 1.631, 24.67], [0.477, 7.027, 17.397], [2.836, 8.036, 24.244], [2.835, 1.314, 22.852], [9.631, 7.388, 20.052], [4.389, 1.345, 18.495], [9.836, 2.781, 24.251], [6.335, 2.78, 24.25], [1.081, 0.021, 21.03], [1.068, 1.284, 19.367], [8.084, 4.073, 24.626], [1.227, 1.279, 15.769], [2.834, 4.038, 22.668], [4.501, 8.256, 20.294], [2.535, 2.57, 18.781], [4.584, 0.198, 23.138], [1.081, 6.886, 24.674], [6.335, 1.315, 22.855], [8.092, 1.192, 18.392], [2.804, 3.974, 20.428], [8.085, 1.631, 24.672], [2.967, 9.376, 20.584], [1.525, 8.103, 20.053], [4.576, 0.171, 21.062], [4.746, 2.821, 19.873], [1.084, 9.326, 24.61], [0.878, 6.376, 19.255], [8.085, 0.201, 23.138], [8.103, 6.886, 17.282], [6.799, 2.554, 17.606], [6.205, 9.462, 20.494], [2.835, 2.78, 24.248], [5.411, 4.742, 16.633], [6.738, 4.844, 18.735], [9.661, 7.726, 15.014], [6.885, 7.802, 19.677], [3.751, 4.688, 12.537], [9.281, 2.874, 14.361], [0.739, 8.457, 12.594], [2.0, 3.382, 16.522], [6.203, 0.231, 18.862], [4.038, 6.891, 15.839], [6.976, 7.893, 14.455], [0.054, 9.634, 16.265], [2.53, 5.23, 18.85], [3.275, 0.678, 14.486], [2.152, 3.016, 12.33], [2.124, 8.93, 15.135], [4.658, 6.673, 18.45], [1.015, 2.712, 20.786]]}, "structure_after_r2SCAN": {"cell_angstrom": [10.5, 10.5, 30.0], "elements": "O O Si O Si O O O O O Si Si O O O O O O O Si O O Si O O O O O Si O O O O Si O Si O Si O O Si O O O Si O O O Si O Si Si Si Si Si O O O O O O O O O Si Si Si Si O Si O Si Hf O O O Hf Hf O O O O O O Hf Hf O O O O O O O O O O O O O O O Hf Hf O O Hf Hf O O Hf Hf O O O Hf O O Hf Hf Hf O Hf O O O O O Hf O O Hf Hf O Hf O O O O Hf Hf O O Hf Hf O O O O La Ba Ba La O O Ba La O La O O Ba O", "tags": "000100110111100000111011001101010000010101100100101111111100111110000000112212212121222121111221222222112111122221221122112121122211211112121112111111111111111111", "positions_angstrom": [[3.497, 2.172, 6.421], [4.709, 10.22, 8.748], [0.591, 2.062, 8.783], [7.474, 2.575, 9.401], [2.102, 1.363, 6.431], [1.678, 7.81, 5.324], [0.696, 1.975, 10.383], [5.777, 3.503, 11.063], [9.574, 1.588, 8.44], [8.699, 0.529, 10.65], [6.869, 3.96, 9.892], [8.406, 5.868, 11.814], [7.969, 4.699, 10.793], [1.025, 2.388, 5.766], [9.637, 4.157, 6.514], [4.038, 8.484, 5.976], [7.383, 0.137, 8.39], [5.687, 0.768, 6.581], [4.337, 9.342, 14.096], [3.225, 8.151, 14.269], [9.543, 6.623, 10.821], [10.448, 8.305, 9.056], [4.499, 1.029, 9.691], [8.848, 5.4, 13.254], [1.365, 6.654, 7.704], [8.922, 6.267, 8.135], [7.79, 8.127, 9.662], [2.406, 7.931, 9.974], [2.509, 8.99, 6.082], [7.101, 9.468, 11.936], [2.26, 10.498, 5.556], [3.125, 1.376, 10.401], [4.19, 7.248, 8.352], [8.236, 1.189, 9.258], [9.948, 6.637, 5.789], [6.011, 10.142, 7.723], [7.526, 5.428, 6.095], [3.959, 7.27, 9.941], [5.747, 3.474, 6.496], [8.083, 0.297, 16.161], [4.978, 2.168, 7.036], [3.108, 4.745, 14.509], [7.173, 6.952, 11.897], [4.911, 2.234, 8.679], [9.001, 5.64, 6.643], [5.2, 8.15, 10.598], [5.216, 6.1, 6.456], [1.629, 1.094, 7.98], [1.851, 1.545, 11.442], [0.963, 3.523, 8.143], [4.45, 5.564, 14.827], [9.167, 7.304, 9.358], [5.82, 2.078, 11.985], [6.482, 4.049, 16.656], [6.776, 8.209, 10.943], [3.938, 5.798, 10.47], [2.783, 7.287, 13.01], [4.692, 2.27, 13.068], [6.573, 4.87, 8.549], [2.074, 9.091, 7.634], [9.203, 10.496, 13.274], [5.597, 0.919, 10.863], [1.715, 0.23, 12.303], [7.276, 1.613, 12.579], [8.134, 0.249, 12.138], [6.244, 4.941, 6.942], [4.938, 7.596, 6.984], [1.471, 7.997, 8.629], [6.199, 8.6, 7.256], [1.042, 6.544, 6.105], [1.518, 5.007, 5.821], [0.704, 3.779, 6.541], [9.696, 9.27, 19.844], [2.588, 0.019, 18.141], [6.005, 6.666, 22.14], [9.505, 4.143, 21.95], [6.047, 3.905, 19.931], [7.755, 5.551, 22.432], [7.75, 9.43, 23.886], [9.753, 10.18, 18.09], [6.005, 4.142, 21.948], [9.478, 5.035, 18.295], [2.504, 6.666, 22.141], [0.019, 4.47, 15.285], [4.254, 5.552, 22.432], [0.753, 0.303, 22.418], [7.758, 6.991, 23.952], [4.206, 5.184, 20.288], [9.504, 1.423, 22.132], [5.385, 5.717, 13.583], [7.744, 4.334, 15.732], [7.854, 10.252, 20.051], [7.725, 5.261, 20.315], [4.252, 9.431, 23.889], [4.254, 6.99, 23.955], [9.403, 2.281, 18.127], [6.002, 9.394, 21.936], [4.253, 4.177, 23.901], [9.505, 6.668, 22.13], [4.252, 1.735, 23.946], [9.505, 9.397, 21.934], [6.005, 8.141, 23.522], [9.249, 5.965, 15.248], [3.877, 1.842, 16.139], [2.504, 9.392, 21.935], [7.846, 6.428, 18.409], [9.358, 3.67, 19.796], [0.822, 5.312, 20.316], [7.558, 2.635, 19.85], [0.753, 5.551, 22.43], [9.505, 8.139, 23.517], [0.755, 4.177, 23.902], [0.754, 1.735, 23.948], [0.03, 7.051, 16.669], [2.504, 8.14, 23.523], [2.503, 1.418, 22.13], [9.307, 7.445, 19.315], [4.155, 1.388, 17.988], [9.504, 2.884, 23.53], [6.004, 2.884, 23.528], [0.758, 0.137, 20.221], [0.718, 1.296, 18.303], [7.753, 4.177, 23.904], [0.85, 1.322, 16.476], [2.502, 4.142, 21.947], [4.146, 8.283, 19.77], [2.357, 2.575, 18.219], [4.252, 0.302, 22.416], [0.749, 6.99, 23.952], [6.004, 1.418, 22.134], [7.77, 1.019, 17.903], [2.445, 3.988, 19.776], [7.754, 1.735, 23.95], [2.606, 9.478, 19.847], [1.205, 8.159, 19.273], [4.247, 0.248, 20.331], [4.467, 2.844, 19.364], [0.753, 9.43, 23.888], [0.522, 6.412, 18.492], [7.754, 0.305, 22.417], [7.755, 6.846, 16.483], [6.436, 2.515, 17.172], [5.857, 9.423, 19.813], [2.504, 2.884, 23.526], [5.09, 4.746, 16.103], [6.442, 4.883, 18.116], [9.381, 7.812, 14.385], [6.543, 7.805, 18.92], [3.626, 4.546, 12.257], [9.074, 2.333, 14.703], [0.595, 8.445, 12.314], [1.898, 3.709, 16.178], [5.839, 0.129, 18.188], [4.0, 7.09, 15.394], [6.675, 8.234, 14.388], [-0.284, 9.361, 15.857], [2.139, 5.182, 18.077], [3.033, 0.802, 14.367], [2.068, 2.731, 12.479], [1.954, 9.005, 14.894], [4.316, 6.633, 18.025], [0.657, 2.744, 19.918]]}, "run_times": ["melt and quench of 2 cells with the learned potential PET-MAD, 64 runs (162 atoms): 1,986 to 5,332 s each on 4 vCPUs (AMD EPYC, Intel Xeon).", "r²SCAN relaxation, 128 runs (162 atoms): 138 to 1,000 s each on 16 vCPUs (AMD EPYC, Intel Xeon).", "HSE06 single point, 4 runs (162 atoms): 457 to 751 s each on 16 vCPUs (AMD EPYC)."]}